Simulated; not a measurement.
{"formula": "Y5Rh4Pt", "space_group": "P4/mmm", "property": "orbital make-up of the electronic states", "method": {"name": "r²SCAN, with Löwdin's projections of the states", "program": "our DFT code", "known_error": "In our tests on 61 crystals, our DFT code and VASP agreed within 0.05 eV on a centre and 1 point on a share nine times in ten, but another choice of orbitals often changes a share by 10 to 60% of itself, and typically moves a centre by 0.1 eV, or by 0.3 for an early metal's d and 0.7 for a metal's p."}, "notes": ["Our DFT code projects the states on free atoms' orbitals, made orthogonal by Löwdin's method, and our own script averages over energy, so counts and shares are approximate.", "A shell's centre is the mean energy of the middle 80% of its filled states, over all its element's atoms, and its marks are the means around their 10% and 90% points. Its count includes its share of the bonds, so a formally empty shell has one too.", "Energies are from the Fermi level, and states are counted down to −12 eV, or −17 for Y 4d. A shell may have gaps between its marks, so its centre is a mean and needn't be a level. Weight in a distant band can pull a mark far out, and the centre too.", "Densities of states are of both spins, and are converged to about 5%, except beside narrow peaks and in dips. Those at the Fermi level are averaged over about 0.1 eV, so beside a steep edge they take in its tail.", "The rest of the states lies in shells that aren't named, such as most elements' outer s, or in no orbital, as between the atoms. Most metals' empty p shells aren't projected on, so their neighbours' counts and shares take in part of that weight.", "The d shell of Y is wide enough to take in part of the neighbours' states, so its weight in the filled states and at the Fermi level can be too high.", "These states are calculated without spin–orbit coupling, which would split Pt 5d."], "values": {"filled_shells": {"Y 4d": {"electrons_per_atom": 2.0, "centre_eV": -2.66, "lower_mark_eV": -4.2, "upper_mark_eV": -0.7}, "Rh 4d": {"electrons_per_atom": 8.4, "centre_eV": -2.47, "lower_mark_eV": -3.5, "upper_mark_eV": -1.5}, "Pt 5d": {"electrons_per_atom": 9.0, "centre_eV": -3.69, "lower_mark_eV": -4.5, "upper_mark_eV": -2.3}}, "states_at_the_fermi_level_per_eV_per_atom": 0.48, "mean_states_per_eV_per_atom_in_ranges_from_the_fermi_level": {"−1.5 to 0 eV": 0.45, "−0.3 to 0 eV": 0.38, "0 to 0.3 eV": 0.56, "0 to 1.5 eV": 0.67}, "shares_at_the_fermi_level_percent": {"Y 4d": 37, "Rh 4d": 35, "Pt 5d": 6, "the rest": 22}, "states_at_the_fermi_level_per_eV_per_atom_of_its_element": {"Y 4d": 0.35, "Rh 4d": 0.42, "Pt 5d": 0.27}}, "structure": {"cell": {"a": 3.421, "c": 17.235}, "sites": [["Y", "1a", 0, 0, 0], ["Y", "2g", 0, 0, 0.199], ["Y", "2g", 0, 0, 0.3979], ["Rh", "2h", 0.5, 0.5, 0.0997], ["Rh", "2h", 0.5, 0.5, 0.299], ["Pt", "1d", 0.5, 0.5, 0.5]], "relaxed_in": "r²SCAN", "starting_structure": "a calculated one from the Alexandria database"}, "ground_state": {"method": "r²SCAN", "program": "our DFT code", "energy_above_hull_meV_per_atom": 17, "magnetic_order": "none"}, "notes_on_the_results": {"notes": ["Within 1.5 eV of the Fermi level the density of states, per eV and atom and averaged over about 0.1 eV, is highest (0.89) at the upper end of that range. Within 1.5 eV of the Fermi level it is lowest (0.34) at −0.60 eV."]}, "run_times": {"this_property": ["Our DFT code, r²SCAN single point with density of states (10 atoms, 300 k-points, 1,444-point k-mesh for the density of states): 18 s on 16 vCPUs (AMD EPYC)."]}}